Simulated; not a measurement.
{"formula": "K2NiPuO6", "space_group": "I4/mmm", "property": "band gap", "method": {"name": "HSE06, without phonons or spin–orbit coupling", "program": "dft", "known_error": "We have no test on such magnets, and in our tests on four magnetic dioxides of actinides HSE06 missed the measured gap by 0.3 eV on average."}, "notes": ["The least direct gap is taken within one spin.", "HSE06's band edges were sought on its k-mesh, at points where the ground state's bands lie at or near their edges, and where its own levels pointed to a narrower gap. So a place that symmetry doesn't fix is usually taken from those bands, and is only rough.", "HSE06 can hold up moments and open a false gap in a compound that is really a metal, as many with one d electron or a mixed valence are.", "HSE06 with spin–orbit coupling isn't set up here for magnets.", "Spin–orbit coupling, which is left out, splits a partly filled f shell, and may change this gap markedly.", "Coordinates of k are in the reciprocal axes of the conventional cell.", "The remaining notes are on the crystal's structure and ground state.", "A partly filled 5f shell has several states in r²SCAN, and a calculation can end in one that is up to 0.1 eV per atom above the lowest, with another gap and another ranking of the magnetic orders. An order of the 5f electrons can distort a crystal far more here than it really does: in our tests it strained a cubic one by 3.5%.", "r²SCAN puts the filled 5f levels of plutonium too high and the empty ones too low, so the real gap may be much wider than r²SCAN's, as it was by 1.5 to 2 eV in our tests of three dioxides.", "The ground state's two gaps alone don't show whether spin–orbit coupling has inverted the bands.", "r²SCAN+U can choose the wrong magnetic order, or give one to a crystal that really has none."], "caution": "The crystal's structure or ground state is in some doubt; see the notes after the results.", "structure": {"cell": {"a": 5.583, "c": 8.287}, "sites": [["K", "4d", 0, 0.5, 0.25], ["Ni", "2a", 0, 0, 0], ["Pu", "2b", 0, 0, 0.5], ["O", "4e", 0, 0, 0.2703], ["O", "8h", 0.2406, 0.2406, 0]], "relaxed_in": "r²SCAN+U (U = 2.4 eV on Ni)", "starting_structure": "a calculated one from the Alexandria database"}, "values": {"band_gap_eV": 1.08, "gap_type": "indirect", "valence_top_at": "Γ", "conduction_bottom_at": "near k = (0.2, 0.2, 0)", "least_direct_gap_eV": 1.28, "least_direct_gap_at": "near k = (0.15, 0.15, 0.72)", "band_gap_with_spin_orbit_eV": null, "sizes_of_the_largest_moments_within_atomic_spheres_μB": {"Pu": 1.33, "Ni": 0.99, "O": 0.12}}, "ground_state": {"method": "r²SCAN+U", "program": "dft", "energy_above_hull_meV_per_atom": 76, "band_gap_eV": 0.23, "band_gap_with_spin_orbit_eV": 0.17, "magnetic_order": "ferromagnetic"}, "notes_on_the_results": {"notes": ["Both edges belong to the majority spin.", "The remaining notes are on the crystal's structure and ground state.", "The crystal's relaxation began in space group Fm-3m with 10 atoms in the primitive cell, and didn't keep that symmetry.", "The ground state's moments on plutonium are the spins alone, without the orbital moments that spin–orbit coupling brings. The real moments on plutonium, and their order, may be quite different, or they may vanish."]}, "run_times": {"this_property": ["HSE06 single point with band energies, 6 runs (10 atoms, 75 k-points, spin-polarised): from 55 s (bands at 5 k-points) to 2.9 min (bands at 10 k-points) on 16 vCPUs, summing to 10 min.", "PBEsol+U single point, 4 runs (10 atoms, 3×3×3 k-mesh, spin-polarised): 4 to 5 s each on 4 vCPUs (AMD EPYC), summing to 19 s.", "PBEsol+U search for the lowest filling of the orbitals (10 atoms, 3×3×3 k-mesh, spin-polarised, light settings): 17 s on 4 vCPUs (AMD EPYC).", "Together these used 2.8 vCPU-hours."]}}